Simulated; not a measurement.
{"formula": "KAmO3", "space_group": "Pm-3m", "property": "effective masses", "method": {"name": "r²SCAN without spin–orbit coupling or phonons, as the bare bands' conductivity masses, averaged over each edge's carriers at 300 K", "program": "The DFT code and BoltzTraP2 26.3.1", "known_error": "We have no test on magnets or on f bands, whose masses depend strongly on the functional."}, "notes": ["The distance to the next band is the least at one k-point, among the states within 0.1 eV of the edge.", "The moments are held in their order, which a real crystal may have lost at 300 K. Another order, even of nearly the same energy, can halve or double a heavy mass.", "In reality an actinide's 5f bands are much changed by spin–orbit coupling and by correlation, which are left out, so the figures for any edge that is made of them are only a rough guide.", "The remaining notes are on the crystal's structure and ground state.", "Nearly all the compounds of Am from which the hull is built are copies of like elements' compounds, so a missing competing phase is likelier than usual.", "A partly filled 5f shell has several states in r²SCAN, and a calculation can end in one that is up to 0.1 eV per atom above the lowest, with another gap and another ranking of the magnetic orders. In our tests against measurement, r²SCAN bound trivalent americium too weakly, by about 0.8 eV for each Am atom, and tetravalent by 0.4. So it can make americium divalent where it really isn't.", "r²SCAN puts the filled 5f levels of americium too high and the empty ones too low, so the real gap may be much wider than r²SCAN's, as it was by 1.5 to 2 eV in our tests of three dioxides.", "With spin–orbit coupling a gap in r²SCAN is usually too narrow, so it needn't be nearer the real one than the gap without.", "r²SCAN can choose the wrong magnetic order, or give one to a crystal that really has none."], "caution": "Some of these results are doubtful; see the notes after them.", "structure": {"cell": {"a": 4.234}, "sites": [["K", "1a", 0, 0, 0], ["Am", "1b", 0.5, 0.5, 0.5], ["O", "3c", 0, 0.5, 0.5]], "relaxed_in": "r²SCAN", "starting_structure": "a guess, made by putting other elements into another crystal's structure, with its cell estimated from like compounds, by learned potentials and a fit to DFT's volumes"}, "values": {"electron_mass_mₑ": 2.9, "electron_density_of_states_mass_mₑ": 8.6, "effective_density_of_conduction_states_at_300_K_per_cm3": 6.4e+20, "distance_to_the_next_conduction_band_of_its_spin_eV": 0.0, "hole_mass_mₑ": 2.0, "hole_density_of_states_mass_mₑ": 4.8, "effective_density_of_valence_states_at_300_K_per_cm3": 2.6e+20, "distance_to_the_next_valence_band_of_its_spin_eV": 0.32}, "ground_state": {"method": "r²SCAN", "program": "dft", "energy_above_hull_meV_per_atom": 3, "magnetic_order": "antiferromagnetic"}, "notes_on_the_results": {"notes": ["The gap of these bands, 1.07 eV, is well under HSE06's, 2.53, so their edges may be other states than the real ones, or have other shapes.", "The magnetic cell is twice as large as the crystal's primitive cell. That folds the bands, so the next band can be the same one, brought from another wavevector.", "The remaining notes are on the crystal's structure and ground state.", "The ground state's moments on americium are the spins alone, without the orbital moments that spin–orbit coupling brings. The real moments on americium, and their order, may be quite different, or they may vanish."]}, "run_times": {"this_property": ["r²SCAN single point with band energies, 2 runs (10 atoms, 7×7×7 k-mesh, spin-polarised): 21 s (bands at 1 k-point) and 29 s (bands at 20 k-points) on 4 vCPUs (Intel Xeon).", "r²SCAN single point with band energies, 4 runs (10 atoms, 7×7×7 k-mesh, spin-polarised): from 12 s to 25 s (both of those: bands at 320 k-points) on 16 vCPUs, summing to 68 s.", "BoltzTraP2, band interpolation and Boltzmann transport (10 atoms, 12 bands, 336 irreducible k-points): 17 s on 4 vCPUs (Intel Xeon).", "Together these used 23 vCPU-minutes."]}}